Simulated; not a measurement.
{"formula": "GaV4S8", "space_group": "F-43m", "property": "relaxed structure and ground state", "method": {"name": "revPBE", "program": "dft", "in_general": "The crystal is relaxed with density functional theory in a plane-wave PAW code, using revPBE, a GGA functional, with spin. DFT starts from a learned potential's guess (PET-MAD or PET-OMat) where that lies near the starting structure, and from the starting structure too where the guess goes far. A few collinear magnetic orders are tried wherever a moment survives, and the relaxation keeps the starting symmetry unless such an order lowers it. All this is at 0 K, for perfectly ordered crystals, without zero-point energy, spin–orbit coupling, a Hubbard U or long-range dispersion forces.", "caveats": ["The ground state's runs didn't search the filling of the open d or f shell, so a state of lower energy, perhaps with a gap, may have been missed."]}, "structure": {"cell": {"a": 9.817}, "sites": [["Ga", "4a", 0, 0, 0], ["V", "16e", 0.3941, 0.3941, 0.3941], ["S", "16e", 0.1365, 0.1365, 0.1365], ["S", "16e", 0.6277, 0.6277, 0.6277]], "relaxed_in": "revPBE", "starting_structure": "a measured one from the Crystallography Open Database", "before_relaxation": {"space_group": "F-43m", "cell": {"a": 9.661}, "sites": [["Ga", "4a", 0, 0, 0], ["V", "16e", 0.394, 0.394, 0.394], ["S", "16e", 0.1358, 0.1358, 0.1358], ["S", "16e", 0.6293, 0.6293, 0.6293]]}}, "values": {"volume_Å3_per_atom": 18.19, "density_g_per_cm3": 3.72, "formation_energy_eV_per_atom": -0.862, "band_gap_eV": 0.0, "magnetic_order": "ferromagnetic", "net_spin_moment_μB_per_formula_unit": 5.0, "largest_atomic_spin_moment_μB": 1.09}, "measured": ["Measured at an unlisted temperature: a = 9.661 Å (Pocha et al., Chemistry of Materials 12, 2882, 2000; COD 4002263). The relaxed volume is 4.9% larger. In the measured cell, the relaxed fractional coordinates put every atom within 0.03 Å of its measured place."], "notes_on_the_results": {"notes": ["Relaxed GaV₄S₈: space group F-43m, 13 atoms in the primitive cell, 18.19 Å³ per atom, 3.72 g/cm³", "Neighbours: Ga has 4 S at 2.32 Å [GaS₄ tetrahedron]. V has 6 S (3 at 2.31 and 3 at 2.56 Å) and 3 V at 2.94 Å [VS₆ octahedron, uneven bonds, angles 76 to 100°]. S1 has 1 Ga at 2.32 Å and 3 V at 2.56 Å. S2 has 3 V at 2.31 Å.", "Formation energy: −0.862 eV per atom, from α-Ga (space group Cmce), bcc V (space group Im-3m) and orthorhombic S₈ (space group Fddd).", "Magnetism: ferromagnetic, with a net moment of 5.00 μB per formula unit (μ₀M = 0.246 T). The moments within atomic spheres, whose radii are about 0.4 of each atom's shortest bond and so grow with it, are V 1.09, S1 −0.04, S2 −0.05 μB.", "This is the lowest state found from six collinear starts. On the structure relaxed from parallel spins, rougher runs with fewer k-points give the states these energies in meV per V, by the share of V–V pairs that are opposed: parallel, 0; none at 2.94 Å, 2/3 at 4.00 Å and 2/3 at 6.03 Å, +14.0; 2/3 at 2.94 Å, none at 4.00 Å and 2/3 at 6.03 Å (0.8 μB on V), +43; 2/3 at 2.94 Å, 2/3 at 4.00 Å and 1/3 at 6.03 Å (0.7 μB on V), +45. With each relaxed and with the full k-points, the best other state lies 12.6 meV per V higher. The list leaves out further states, from +46 up.", "The V ions lie on a symmetry axis with their d level partly filled, and no run started from a Jahn–Teller distortion that alternates from ion to ion. So revPBE could have missed a gap that needs such a distortion, or an order of the orbitals or charges.", "Band gap (revPBE): none, so it is a metal. The density of states at the Fermi level, averaged over about 0.1 eV, is 0.29 per eV per atom. Its spin polarisation is 100%, in favour of the minority spin. It is a half-metal: the majority spin has a gap of 0.88 eV, with the Fermi level 0.30 eV above the gap's lower edge."]}, "run_times": {"this_calculation": ["revPBE single point, 8 runs: from 5 s (13 atoms, 5×5×5 k-mesh, light settings) to 25 s (26 atoms, 64 k-points, spin-polarised, light settings) on 4 vCPUs (AMD EPYC), summing to 2.1 min.", "revPBE single point, 2 runs (26 atoms, spin-polarised): 8 s (64 k-points, light settings) and 30 s (216 k-points) on 16 vCPUs.", "revPBE relaxation, 2 runs (spin-polarised): 14 s (13 atoms, 6×6×6 k-mesh, 6 steps) and 41 s (26 atoms, 96 k-points, 5 steps) on 16 vCPUs (Intel Xeon).", "revPBE relaxation (13 atoms, 6×6×6 k-mesh, 5 steps): 15 s on 4 vCPUs (AMD EPYC).", "revPBE single point (13 atoms, 5×5×5 k-mesh, spin-polarised, light settings): 30 s on 4 vCPUs (AMD EPYC).", "revPBE single point with band energies (13 atoms, 432 k-points, bands at 45 k-points, spin-polarised): 19 s on 16 vCPUs (Intel Xeon).", "revPBE single point with band energies (13 atoms, 432 k-points, bands at 19 k-points, spin-polarised): 18 s on 4 vCPUs (AMD EPYC).", "Together these used 42 vCPU-minutes."]}}